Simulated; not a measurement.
{"formula": "CrTiV2O10", "space_group": "P-4m2", "property": "spin–orbit splittings at the band edges", "method": {"name": "r²SCAN with spin–orbit coupling", "program": "dft", "known_error": "In our tests on 11 semiconductors with no atom heavier than tellurium, r²SCAN's split-off energies were typically 5% under the measured ones (in Carrier and Wei, arXiv:cond-mat/0403409), while its gaps are usually too narrow, and its spin splittings have had only one test against measurement (Sakano et al., arXiv:1205.3005)."}, "notes": ["The bands, and so the gap, were made self-consistent with spin–orbit coupling, with no atom moved.", "The remaining notes are on the crystal's structure and ground state.", "The gap in r²SCAN+rVV10 is typically 20 to 30% too narrow, by our tests."], "values": {"r²SCAN_gap_without_the_coupling_eV": 1.59, "r²SCAN_gap_with_the_coupling_eV": 1.58, "valence_top_at": "Γ", "conduction_bottom_at": "Γ", "valence_spin_splitting_meV": 0, "valence_spin_splitting_coefficient_α_eV_Å": "under 0.05", "conduction_spin_splitting_meV": 0, "conduction_spin_splitting_coefficient_α_eV_Å": 0.05}, "structure": {"cell": {"a": 6.54, "c": 4.124}, "sites": [["Cr", "1a", 0, 0, 0], ["Ti", "1b", 0.5, 0.5, 0], ["V", "2g", 0, 0.5, 0.1409], ["O", "2g", 0, 0.5, 0.7561], ["O", "4j", 0.2039, 0, 0.7701], ["O", "4k", 0.2672, 0.5, 0.243]], "relaxed_in": "r²SCAN+rVV10", "starting_structure": "a calculated one from the Materials Project"}, "ground_state": {"method": "r²SCAN+rVV10", "program": "dft", "energy_above_hull_meV_per_atom": 88, "magnetic_order": "none"}, "notes_on_the_results": {"notes": ["Without the coupling, neither edge is a threefold level that lies clear of the other bands, so no split-off energy is given.", "Spins at the valence edge: the band's two branches lie within 1 meV of each other. Near Γ they have no splitting that is linear in k, or one with a coefficient under 0.05 eV Å.", "Spins at the conduction edge: the band's two branches lie within 1 meV of each other. Near Γ they part by 2αk, with a linear coefficient α of 0.05 eV Å across [0 0 1] and next to nothing along it. The spins turn the opposite way to k as k goes round the point, in Dresselhaus's pattern. Their component along any one axis makes up at most 50% of their squared length, with each direction of k weighted by its splitting squared. Rashba's pattern makes up 0% of the spins' squared length, with the same weights."]}, "run_times": {"this_property": ["r²SCAN single point, 2 runs (14 atoms): 8 s (48 k-points) and 14 s (192 k-points) on 4 vCPUs (AMD EPYC).", "r²SCAN single point with band energies, 2 runs (14 atoms, 48 k-points): 9 s (bands at 3 k-points) and 16 s (bands at 60 k-points) on 4 vCPUs (AMD EPYC).", "r²SCAN+SOC single point with band energies (14 atoms, 48 k-points, with a search for the band edges over many further k-points): 24 s on 16 vCPUs (AMD EPYC).", "Together these used 9.5 vCPU-minutes."]}}